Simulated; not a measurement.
{"formula": "Sc6NpO12", "space_group": "R-3", "property": "band gap", "method": {"name": "HSE06, without phonons or spin–orbit coupling", "program": "dft", "known_error": "We have no test on such magnets, and in our tests on four magnetic dioxides of actinides HSE06 missed the measured gap by 0.3 eV on average."}, "notes": ["The least direct gap is taken within one spin.", "Spin–orbit coupling, which is left out, splits a partly filled f shell, and may change this gap markedly.", "Coordinates of k are in the reciprocal axes of the conventional cell.", "The remaining notes are on the crystal's structure and ground state.", "A partly filled 5f shell has several states in r²SCAN, and a calculation can end in one that is up to 0.1 eV per atom above the lowest, with another gap and another ranking of the magnetic orders.", "The ground state's moments on neptunium are the spins alone, without the orbital moments that spin–orbit coupling brings. The real moments on neptunium, and their order, may be quite different, or they may vanish.", "r²SCAN puts the filled 5f levels of neptunium too high and the empty ones too low, so the real gap may be much wider than r²SCAN's, as it was by 1.5 to 2 eV in our tests of three dioxides.", "r²SCAN can choose the wrong magnetic order, or give one to a crystal that really has none."], "caution": "The crystal's structure or ground state is in some doubt; see the notes after the results.", "structure": {"cell": {"a": 9.405, "c": 8.795}, "sites": [["Sc", "18f", 0.0286, 0.2455, 0.6363], ["Np", "3a", 0, 0, 0], ["O", "18f", 0.0212, 0.1955, 0.8779], ["O", "18f", 0.0228, 0.2137, 0.3925]], "relaxed_in": "r²SCAN", "starting_structure": "a calculated one from the Alexandria database"}, "values": {"band_gap_eV": 4.02, "gap_type": "indirect, but nearly direct", "valence_top_at": "Γ", "conduction_bottom_at": "zone-boundary point k = (0.5, 0, 0.5)", "least_direct_gap_eV": 4.04, "least_direct_gap_at": "Γ", "band_gap_with_spin_orbit_eV": null}, "ground_state": {"method": "r²SCAN", "program": "dft", "energy_above_hull_meV_per_atom": 0, "band_gap_eV": 2.22, "band_gap_with_spin_orbit_eV": 1.87, "magnetic_order": "ferromagnetic", "kind_of_order_is_decided_in_this_method": false}, "notes_on_the_results": {"notes": ["Both edges belong to the majority spin.", "HSE06 with spin–orbit coupling isn't set up here for magnets. The change that the coupling makes in r²SCAN would leave a gap of 3.67 eV, but what it does to this partly filled shell there needn't hold in HSE06.", "The remaining notes are on the crystal's structure and ground state.", "The magnetic order is undecided, since the lowest states are too close to rank with confidence."]}, "run_times": {"this_property": ["HSE06 single point with band energies, 2 runs (19 atoms, 54 k-points, bands at 4 k-points, spin-polarised): 3.4 to 3.8 min each on 16 vCPUs.", "PBEsol+U single point, 2 runs (19 atoms, 3×3×3 k-mesh, spin-polarised): 7 to 8 s each on 4 vCPUs.", "PBEsol+U search for the lowest filling of the orbitals (19 atoms, 3×3×3 k-mesh, spin-polarised, light settings): 4.0 min on 4 vCPUs (Intel Xeon 6975P-C).", "Together these used 2.2 vCPU-hours."]}}